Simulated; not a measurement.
{"formula": "C28H28Cl2Sn2", "space_group": "P-1", "property": "spin–orbit splittings at the band edges", "method": {"name": "r²SCAN with spin–orbit coupling", "program": "dft", "known_error": "In our tests on 11 semiconductors with no atom heavier than tellurium, r²SCAN's split-off energies were typically 5% under the measured ones (in Carrier and Wei, arXiv:cond-mat/0403409), while its gaps are usually too narrow, and its spin splittings have had only one test against measurement (Sakano et al., arXiv:1205.3005)."}, "notes": ["The bands, and so the gap, were made self-consistent with spin–orbit coupling, with no atom moved.", "The crystal has an inversion, which with time reversal keeps every level twofold, so no band's spins are split.", "Coordinates of k are in the reciprocal axes of the conventional cell.", "The remaining notes are on the crystal's structure and ground state.", "In a crystal of molecules, the gap in r²SCAN+rVV10 was typically 35 to 45% narrower than by G₀W₀ in our tests."], "caution": "The crystal's structure or ground state is in some doubt; see the notes after the results.", "values": {"r²SCAN_gap_without_the_coupling_eV": 4.15, "r²SCAN_gap_with_the_coupling_eV": 4.15, "valence_top_at": "zone-boundary point k = (−0.5, 0.5, 0.5)", "conduction_bottom_at": "zone-boundary point k = (−0.5, 0.5, 0.5)", "valence_spin_splitting_meV": 0, "valence_spin_splitting_coefficient_α_eV_Å": 0, "conduction_spin_splitting_meV": 0, "conduction_spin_splitting_coefficient_α_eV_Å": 0}, "structure": {"cell": {"a": 5.941, "b": 9.097, "c": 12.57, "alpha": 100.38, "beta": 100.02, "gamma": 101.66}, "sites": [["Sn", "2i", 0.1236, 0.3902, 0.1837], ["C", "2i", 0.0061, 0.2413, 0.3769], ["C", "2i", 0.0233, 0.9354, 0.9584], ["C", "2i", 0.0501, 0.1901, 0.4747], ["C", "2i", 0.1186, 0.223, 0.0385], ["C", "2i", 0.1411, 0.7317, 0.2586], ["C", "2i", 0.192, 0.3145, 0.3359], ["C", "2i", 0.2502, 0.6322, 0.1993], ["C", "2i", 0.2177, 0.8904, 0.2727], ["C", "2i", 0.2805, 0.211, 0.5325], ["C", "2i", 0.4225, 0.3362, 0.395], ["C", "2i", 0.4363, 0.6938, 0.1539], ["C", "2i", 0.4036, 0.9508, 0.2272], ["C", "2i", 0.4662, 0.2843, 0.4924], ["C", "2i", 0.5126, 0.8527, 0.1681], ["H", "2i", 0.0188, 0.0413, 0.1244], ["H", "2i", -0.006, 0.6858, 0.2934], ["H", "2i", 0.0471, 0.2616, 0.9652], ["H", "2i", 0.0964, 0.8678, 0.4953], ["H", "2i", 0.1744, 0.7761, 0.6671], ["H", "2i", 0.2115, 0.9383, 0.9763], ["H", "2i", 0.1322, 0.9671, 0.3186], ["H", "2i", 0.3023, 0.2225, 0.0391], ["H", "2i", 0.3161, 0.1709, 0.6085], ["H", "2i", 0.3421, 0.1004, 0.8669], ["H", "2i", 0.3541, 0.6966, 0.4621], ["H", "2i", 0.5242, 0.6192, 0.1077], ["H", "2i", 0.4616, 0.0744, 0.2371], ["H", "2i", 0.5703, 0.3952, 0.3664], ["Cl", "2i", 0.2936, 0.6256, 0.8347]], "relaxed_in": "r²SCAN+rVV10", "starting_structure": "a measured one from the Crystallography Open Database"}, "ground_state": {"method": "r²SCAN+rVV10", "program": "dft", "energy_above_hull_meV_per_atom": 174, "magnetic_order": "none"}, "notes_on_the_results": {"notes": ["Without the coupling, neither edge is a threefold level that lies clear of the other bands, so no split-off energy is given.", "The remaining notes are on the crystal's structure and ground state.", "Its volume ends 9% smaller and its cell's a ends 7% shorter than in the measured structure from which it began. The calculation leaves out thermal and zero-point expansion."]}, "run_times": {"this_property": ["r²SCAN single point, 2 runs (60 atoms): 5 s (16 k-points) and 23 s (72 k-points) on 16 vCPUs (AMD EPYC).", "r²SCAN single point with band energies, 2 runs (60 atoms, 16 k-points): 12 s (bands at 39 k-points) and 18 s (bands at 110 k-points) on 16 vCPUs (AMD EPYC).", "r²SCAN+SOC single point with band energies (60 atoms, 16 k-points, with a search for the band edges over many further k-points): 32 s on 16 vCPUs (AMD EPYC).", "Together these used 24 vCPU-minutes."]}}